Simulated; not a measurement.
{"formula": "Ag2BiF6", "space_group": "Pmn2_1", "property": "lattice thermal conductivity", "of": {"temperature_K": 600}, "method": {"name": "the phonons' Boltzmann equation with three-phonon, four-phonon and isotope scattering but none by electrons or spins, and wave-like tunnelling between branches, on forces from r²SCAN", "program": "The DFT code, phono3py 4.13 and FourPhonon 1.3, with our own scripts for the force constants", "known_error": "In our tests near 300 K, some in PBEsol, crystals that were too anharmonic for this method or had imaginary modes came out at 0.3 to 4 times the measured value."}, "notes": ["The crystal is taken as perfectly ordered, and any mixing of its elements on one kind of site, as in a solid solution, would usually lower the conductivity, and greatly if their masses differ widely.", "An element's sites are numbered in the order in which the structure lists them.", "The supercells' electrons are smeared by 0.2 eV, which weakens any anomaly that comes from the Fermi surface.", "Wavevectors q are in the reciprocal axes of the conventional cell.", "The vibrations are calculated without spin–orbit coupling, which can shift them with such heavy atoms.", "The remaining notes are on the crystal's structure and ground state.", "Without a U, r²SCAN can turn an insulating oxide or halide with moments into a metal.", "r²SCAN can give a metal moments that are too large, or that the real one lacks, and can choose the wrong order."], "caution": "Some of these results are doubtful; see the notes after them.", "structure": {"cell": {"a": 11.556, "b": 5.563, "c": 4.252}, "sites": [["Ag", "4b", 0.1709, 0.2333, 0], ["Bi", "2a", 0, 0.721, 0.4433], ["F", "2a", 0, 0.397, 0.1005], ["F", "2a", 0, 0.8909, 0.9265], ["F", "4b", 0.1525, 0.4958, 0.5962], ["F", "4b", 0.167, 0.9709, 0.3962]], "relaxed_in": "r²SCAN", "starting_structure": "a calculated one from the Alexandria database"}, "values": {"conductivity_W_per_m_K": null}, "ground_state": {"method": "r²SCAN", "program": "dft", "energy_above_hull_meV_per_atom": 31, "magnetic_order": "ferromagnetic"}, "notes_on_the_results": {"notes": ["The conductivity isn't settled, since in displacements as large as thermal motion's at 600 K the cubic forces are 40.8% of the harmonic ones, and we trust force constants of the lattice at rest only up to 30%. The fitted force constants give no imaginary phonon.", "Its phonons' widths are on average 68.4% of their frequencies, counting none as over 100%, where we trust this perturbation theory only up to 8%. Without four-phonon scattering, whose calculated rates are unsure once they are so high, the mean width would be 43.4%. The solution itself came to 0.71 W/(m K), as a mean over directions. That and the figures below may be far off, and count as no values. In our tests, crystals that were too anharmonic mostly came out at 0.4 to 0.9 times their measured conductivities, but CuI at 4 times. The force constants were fitted to the forces in 40 randomly displaced supercells, without the long-range forces of Born charges, which need a gap.", "By direction, the solution came to 0.78 W/(m K) along a, 0.66 along b and 0.68 along c.", "The forces are those of the ferromagnetic state that was calculated, at 0 K. Heat that the spins carry is left out, and so is their scattering of phonons. That scattering would lower the lattice's part, above all where the spins are disordered. In r²SCAN the crystal has no gap, or one of under 0.1 eV. Heat that electrons carry, which is most of a good metal's, is left out, and so is their scattering of phonons. In our test, InAs, InSb and black phosphorus, whose calculated gaps are under 0.1 eV, came within 13% of their measured conductivities. Cu, TiC and θ-TaN came within 15% of the lattice's part in published calculations that have that scattering, but W was 4 times as high. Al was about 2 to 3.5 times as high as published even without it. TiN, HfN, TaC and NbC, which were checked for their high values, were 4 to 9 times as high as published lattice parts.", "The heat capacity is 2.68 MJ/(m³ K). In displacements as large as classical thermal motion's, the cubic forces are 41% of the harmonic ones. The strongest bonds set that figure, which says little of a loosely held atom. Over all the modes, most of which carry little heat, the phonons' widths are on average 68.4% of their frequencies, and would be 43.4% without four-phonon scattering. Four-phonon collisions make 38% of the scattering of those that carry the heat.", "Half of the heat is carried by phonons below 36 cm⁻¹, and nine tenths below 265, in a spectrum that reaches 427 and whose widest gap runs from 349 to 377. Half is carried by free paths of over 0.23 nm, in modes that hold 1.7% of the heat capacity. Half is carried by phonons that are faster than 1.4 km/s, and half by those that live longer than 0.22 ps. These medians follow whichever modes still carry the heat, so more scattering can raise them.", "By frequency, in steps of 50 cm⁻¹ from zero, the shares of the heat are 58, 12, 6, 7, 6, 5 and 3%, with 4% above 350. By branch, counted from the lowest at each wavevector, the first 6 carry 13, 21, 15, 5, 3 and 1%, and the other 48 together 42%.", "These are the 8 modes with the largest shares of the heat on this mesh of 495 wavevectors, each with its number of equivalent wavevectors, its frequency, speed and lifetime, and their joint share: branch 2 at q = (1/5, 0, 0), ×2, 10 cm⁻¹, 1.8 km/s, 10 ps, 5.5%; branch 3 at q = (0, 0, 1/11), ×2, 13 cm⁻¹, 1.8 km/s, 5.6 ps, 4.1%; branch 3 at q = (1/5, 0, 0), ×2, 21 cm⁻¹, 3.4 km/s, 1.3 ps, 2.5%; branch 2 at q = (1/5, 1/9, 0), ×4, 15 cm⁻¹, 1.7 km/s, 2.6 ps, 2.4%; branch 2 at q = (1/5, 1/9, 1/11), ×8, 18 cm⁻¹, 1.5 km/s, 1.3 ps, 1.8%; branch 1 at q = (1/5, 0, 0), ×2, 9 cm⁻¹, 1.5 km/s, 4.5 ps, 1.7%; branch 1 at q = (1/5, 1/9, 0), ×4, 13 cm⁻¹, 1.5 km/s, 2.1 ps, 1.7%; branch 2 at q = (0, 1/9, 0), ×2, 11 cm⁻¹, 1.6 km/s, 3.0 ps, 1.6%. The modes nearest Γ also stand for the longer waves that the mesh misses, so their shares, and those of the lowest frequencies, depend on the mesh. The four-phonon rates are sampled at random, so the lifetime and share of a mode that is scattered mostly that way can be far off.", "It would be 6% higher without four-phonon scattering, the same with one isotope of each element, and the same by relaxation times, which treat every collision as resisting the flow. Tunnelling between modes gives 92% of it, or 0.65 W/(m K), which is left out of the shares of the heat above. In grains of 100 nm, whose walls scatter every phonon, it is 0.71 W/(m K), or 100% as much. That includes 0.65 W/(m K) of tunnelling, which was calculated again with the walls' scattering added to the modes' widths. Of the heat in those grains, tunnelling aside, half is carried below 38 cm⁻¹ and nine tenths below 267, and the lowest three branches carry 48%. With tunnelling, the conductivity within such a grain is 0.77 W/(m K) along a, 0.66 along b and 0.68 along c. Tunnelling isn't calculated again for the mean values without four-phonon scattering and with one isotope of each element, but is held at 0.65 W/(m K).", "By the fitted force constants, the lowest optical mode at Γ is 40 cm⁻¹, moving the atoms mostly along b, with 62% of its kinetic energy on Bi, 26% on F (11% on F3) and 12% on Ag; and the lowest mode of the waves that double the cell, at q = (1/2, 1/2, 1/2), is 21 cm⁻¹, with 57% of its kinetic energy on Ag and 38% on F (13% on F4 and 11% on F3). Under 40 cm⁻¹ the fit can be off by tens of cm⁻¹, and can hide a weak instability. A mode can be low because its atoms are heavy, so these shares needn't show which atom is held most loosely.", "At 600 K its phonons are strongly damped. Heat then also shifts their frequencies, which is left out, and can change the value by a third or more.", "Its harmonic spectrum, by frozen waves, leaves it unsettled whether any mode is imaginary. The lowest came out at 12i cm⁻¹ at q = (0, 1/2, 0).", "The remaining notes are on the crystal's structure and ground state.", "The crystal's relaxation began in space group P4_2/mnm with 18 atoms in the primitive cell, and didn't keep that symmetry."]}, "run_times": {"this_property": ["Drawing of randomly displaced supercells: 2 s on 4 vCPUs (AMD EPYC).", "r²SCAN single point, 44 runs (spin-polarised): from 69 s (108 atoms, 2×2×2 k-mesh) to 9.7 min (180 atoms, 18 k-points) on 16 vCPUs, summing to 3.0 h.", "phono3py and FourPhonon, phonon Boltzmann transport with three-phonon scattering and randomly sampled four-phonon processes, after a fit of force constants to given forces (18 atoms, 495 three-phonon q-points): 6.0 min on 16 vCPUs (Intel Xeon).", "Together these used 50 vCPU-hours."]}}